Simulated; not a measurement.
{"formula": "YAlO3", "space_group": "P6_3/mmc", "property": "relaxed structure and ground state", "method": {"name": "PBE0", "program": "dft", "in_general": "The crystal is relaxed with density functional theory in a plane-wave PAW code, using PBE0, a hybrid functional with a quarter of exact exchange, with spin. DFT starts from a learned potential's guess (PET-MAD or PET-OMat) where that lies near the starting structure, and from the starting structure too where the guess goes far. A few collinear magnetic orders are tried wherever a moment survives, and the relaxation keeps the starting symmetry unless such an order lowers it. All this is at 0 K, for perfectly ordered crystals, without zero-point energy, spin–orbit coupling, a Hubbard U or long-range dispersion forces. Here r²SCAN relaxes each crystal first and searches its magnetic orders. PBE0 then relaxes it again on a coarser k-mesh, and its energy is corrected to the usual mesh by the change that r²SCAN shows between the two. In HSE06, where we tested it, that leaves an error of about 2 meV per atom in an insulator, and up to 20 in a metal. Where both functionals give a crystal no moments and a gap of over 0.15 eV, and r²SCAN shows that the coarser mesh displaces its structure, that is corrected in the same way.", "caveats": ["This hexagonal YAlO₃ follows an early report. A later study finds that compound to hold carbonate."]}, "structure": {"cell": {"a": 3.453, "c": 11.331}, "sites": [["Y", "2a", 0, 0, 0], ["Al", "2c", "1/3", "2/3", 0.25], ["O", "2b", 0, 0, 0.25], ["O", "4f", "1/3", "2/3", 0.0913]], "relaxed_in": "PBE0", "starting_structure": "a calculated one from the Materials Project", "before_relaxation": {"space_group": "P6_3/mmc", "cell": {"a": 3.489, "c": 11.484}, "sites": [["Y", "2a", 0, 0, 0], ["Al", "2c", "1/3", "2/3", 0.25], ["O", "2b", 0, 0, 0.25], ["O", "4f", "1/3", "2/3", 0.0917]]}}, "values": {"volume_Å3_per_atom": 11.7, "density_g_per_cm3": 4.65, "formation_energy_eV_per_atom": -3.389, "band_gap_eV": 6.1, "least_direct_gap_eV": 6.46, "magnetic_order": "none"}, "notes_on_the_results": {"notes": ["Relaxed YAlO₃: space group P6_3/mmc, 10 atoms in the primitive cell, 11.70 Å³ per atom, 4.65 g/cm³", "Neighbours: Y has 8 O (6 at 2.25 and 2 at 2.83 Å). Al has 5 O (2 at 1.80 and 3 at 1.99 Å) [AlO₅ trigonal bipyramid]. O1 has 3 Al at 1.99 Å and 2 Y at 2.83 Å. O2 has 1 Al at 1.80 Å and 3 Y at 2.25 Å. The shortest Y–Y distance is 3.45 Å, Al–Al 3.45 Å and Y–Al 3.46 Å.", "Formation energy: −3.389 eV per atom, from hcp Y (space group P6_3/mmc, ferromagnetic in the lowest state that our search found in PBE0, unlike the real metal), fcc Al (space group Fm-3m) and O₂ molecules.", "Magnetism: no moments.", "r²SCAN had relaxed the crystal to 11.75 Å³ per atom.", "Band gap (PBE0): 6.10 eV, indirect, from K to Γ. The least direct gap is 6.46 eV, at Γ. On this structure r²SCAN's gap is 4.40 eV, and its least direct gap is 4.73 eV."]}, "run_times": {"this_calculation": ["The learned potential PET-MAD, first guess at the structure, which DFT may not use (10 atoms): 9 s on 4 vCPUs (Intel Xeon).", "r²SCAN single point, 4 runs (10 atoms): from 4 s (50 k-points) to 14 s (98 k-points, spin-polarised) on 4 vCPUs, summing to 29 s.", "r²SCAN relaxation (10 atoms, 98 k-points, 5 steps): 5 s on 4 vCPUs (AMD EPYC).", "PBE0 relaxation (10 atoms, 50 k-points, 5 steps): 13 s on 16 vCPUs (AMD EPYC).", "r²SCAN single point with band energies, 2 runs (10 atoms, 98 k-points): 5 s (bands at 58 k-points) and 6 s (bands at 6 k-points) on 4 vCPUs.", "PBE0 single point with band energies (10 atoms, 72 k-points, bands at 1 k-point): 8 s on 16 vCPUs (AMD EPYC).", "Together these used 9.2 vCPU-minutes."]}}